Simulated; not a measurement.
{"title": "Co-reactant's ligand exchange, on α-cristobalite SiO₂(101) with 4.9 single silanols per nm²: first SiH(NMe₂)₃ binds at O–H and loses NMe₂ as HNMe₂; and in this step N₂H₄ replaces the grafted group's NMe₂ with NHNH₂, releasing HNMe₂", "sort": "co-reactant's ligand exchange", "process": "Steps of this sort occur in a co-reactant's half-cycle of atomic layer deposition. These molecules and this surface are one of many combinations that were calculated for comparison, and need not be a working process.", "equation": "O–SiH(NMe₂)₂* + N₂H₄ → O–SiH(NMe₂)(NHNH₂)* + HNMe₂", "notation": "A star marks what is bound to the surface. The atoms before a grafted atom count the surface's hydrogens that its ligands have taken, and it may be bonded to more. NMe₂ is dimethylamido.", "surface": "α-cristobalite SiO₂(101) with 4.9 single silanols per nm², carrying the product of O–H* + SiH(NMe₂)₃ → O–SiH(NMe₂)₂* + HNMe₂. Its Si atom is bonded to one O of the face's own", "molecules": ["SiH(NMe₂)₃, tris(dimethylamino)silane (3DMAS)", "N₂H₄, hydrazine", "HNMe₂, dimethylamine"], "series": [{"series": "on several surfaces: first SiH(NMe₂)₃ binds at X–H and loses NMe₂ as HNMe₂; and in this step N₂H₄ replaces the grafted group's NMe₂ with NHNH₂, releasing HNMe₂", "what_changes": "the surface", "here": "α-cristobalite SiO₂(101) with 4.9 single silanols per nm²"}, {"series": "on α-cristobalite SiO₂(101) with 4.9 single silanols per nm²: first SiHL₃ binds at O–H and loses L as HL; and in this step N₂H₄ replaces the grafted group's L with NHNH₂, releasing HL", "what_changes": "the ligand L", "here": "NMe₂"}, {"series": "on α-cristobalite SiO₂(101) with 4.9 single silanols per nm²: first a precursor of Si binds at O–H and loses NMe₂ as HNMe₂; and in this step N₂H₄ replaces the grafted group's NMe₂ with NHNH₂, releasing HNMe₂", "what_changes": "the rest of the precursor", "here": "SiH(NMe₂)₃"}, {"series": "on α-cristobalite SiO₂(101) with 4.9 single silanols per nm²: first SiH(NMe₂)₃ binds at O–H and loses NMe₂ as HNMe₂; and in this step HY replaces the grafted group's NMe₂ with Y, releasing HNMe₂", "what_changes": "the molecule HY", "here": "N₂H₄"}], "method": {"slab": "The slab was cut from the bulk crystal, with two sheets of tetrahedra. Its lowest layers are held at the bulk's places, and their cut bonds are capped with H. Its top was annealed with the learned potential PET-MAD-S 1.6, and r²SCAN+rVV10 then chose among several forms. The cell has r²SCAN+rVV10's own lattice constants. For this record DFT relaxed all but the 40 held atoms of the slab's 131 (Si₃₃C₄H₂₈N₂O₆₄), in a periodic cell of 12.86 by 12.86 Å at 99° (1.63 nm²) that is 25 Å high. Any DFT that went into making the slab beforehand, as for its lattice constants, was done in our DFT code, another plane-wave PAW code.", "dft": "Plane-wave PAW DFT in VASP 6.6.1, with a cutoff of 500 eV, the Γ point alone, Gaussian smearing of 0.01 eV and a dipole correction. Each gas is one molecule in a box, at the same cutoff. The PAW datasets are VASP's C_GW_new, H_GW, N_GW_new, O_GW_new and Si, whose projectors are applied in real space on slabs. Structures were converged on r²SCAN+rVV10's own forces, to 0.03 eV/Å unless a doubt says otherwise, by our optimiser, in which a learned potential only chooses the next point, or for some of this step's minima by a preconditioned L-BFGS on DFT's forces alone. Each energy is then a single point from a fresh start, with its total moment held at a whole number. Where a closed shell on a slab had orbitals that polarise easily, or a narrow gap, a start with opposed moments was tried too, and a triplet if that won, if the gap was narrow or, in r²SCAN+rVV10, if one atom had filled and empty levels close together. A molecule with a small gap was tried at other total moments. Other methods began from r²SCAN+rVV10's moments, and on a slab kept an open shell's total. The lowest state is given, and that search can miss a lower one. The values in HSE06-D3(BJ), rev-vdW-DF2 and RPBE are such single points on r²SCAN+rVV10's structures, and not those methods' own minima or saddles. RPBE has no dispersion term, so can put a state that dispersion binds, as it does a large adsorbed molecule, far too high. Short launches in RPBE start each run, seed its spins, and print the charges of r²SCAN+rVV10's orbitals, which they then hold still. Their energies and forces, of which VASP can warn, aren't used.", "search": "Paths were searched with the potential PET-MAD (PET-MAD-S 1.6, learned from r²SCAN without spin), with D3(BJ) added. From 6 choices of reacting atoms it relaxed 278 poses with the bonds half made, tried to climb from 38 of them to saddles, and drove the bonds from 20 other starts, and found 38 paths, repeats included. The choices were of these sorts: at the grafted Si, with the molecule's hydrogen going straight to the NMe₂; at the grafted Si, with the molecule's proton passed on by an OH bonded to one Si. A second learned potential made 168 further searches for saddles and relaxed 200 poses of the adsorbed gas. 7 of the lowest paths were then tried in DFT. The record gives one that runs downhill from the gas if there is one, and otherwise the lowest, preferring those without side reactions. Each saddle has a negative curvature in DFT, and was followed down on both sides. A lower path, or another reaction altogether, may exist. Any barrier between the gas and the path's start wasn't searched for in DFT.", "zero_point_terms": "They are harmonic, from the vibrations of 14 atoms at and around the reacting bonds, with all the others held. Each is for r²SCAN+rVV10's own states, and needn't suit a method whose value is between others. None is given for a value whose free molecule isn't wholly among those atoms. DFT's are from central differences of 0.03 Å, which soften the turning of an X–H, so that a free H₂'s or HF's reads up to about 200i cm⁻¹. "}, "known_errors": ["This sort of step missed our check against measurements. Against 4 measured apparent activation energies, of silanes with silica's OH and of water with Al–CH₃, with zero-point terms added, r²SCAN+rVV10 was off by 0.27 eV on average (31% of their mean size), and too low in 2. On the same structures the error was 0.26 eV (30%) in HSE06-D3(BJ), 0.28 eV (33%) in rev-vdW-DF2, 0.48 eV (56%) in RPBE. Of 5 differences over 0.3 eV between those cases, r²SCAN+rVV10 had the right sign in 3, and was off by 0.45 eV (55%) on average. One reference was measured in supercritical CO₂, and one is our slope through two measured rates. No barrier of a metal precursor, or on a nitride, was checked. As a rough test of energies, one molecule's ligand exchanges in r²SCAN+rVV10 released this share of a whole cycle's measured heat, which includes the film's condensation: 72% for Al₂O₃. These checks, and any counts of repeated searches, are from calculations in our DFT code, another code. On our DFT code's structures for 81 cases, VASP's barriers and energies differed from that code's by a mean 0.016 eV in r²SCAN+rVV10 (1.4% of their mean size), by 0.009 eV or less in HSE06-D3(BJ) and RPBE (under 1%), and by 0.031 eV in rev-vdW-DF2 (3%). In the 38 quickest of 64 cases that were repeated whole, r²SCAN+rVV10's values differed by a median 0.013 eV (1%). But three of those searches ended with another path or site, and had values up to fourfold, or 1.5 eV, apart.", "In 97 random steps of this kind, searched with one potential, a second search with twice the tries found a path more than 0.1 eV lower, or one with no barrier, in 16, where barriers averaged 0.9 eV. Three slower ones hadn't ended, and neither search can find a mechanism that wasn't among its routes.", "In our DFT code, a finer k-mesh moved barriers and reaction energies by under 0.01 eV on average (under 1%), and by 0.17 eV at most.", "Energies are electronic ones, extrapolated to no smearing, with no zero-point, thermal or entropy terms and no spin–orbit coupling. They hold for this slab and coverage, and the slab's size wasn't varied for this case."], "doubts": ["Some of these results are doubtful; see the notes after them."], "reacting_bonds": {"site_and_mechanism": "at the grafted Si, with the molecule's proton passed on by an OH bonded to one Si", "bonds_to_form": ["Si112–N132", "H134–O98", "H101–N124"], "bonds_to_break": ["N132–H134", "O98–H101"], "bonds_free_to_break_or_stay": ["Si112–N124"]}, "outcome": "Two saddles were found on the path.", "values": [{"quantity": "barrier, for a later part of the step", "definition": "The energy of saddle 1 less that of the adsorbed complex. It's the path's largest rise from a minimum to a later saddle. The path itself starts 0.82 eV above the latter, and no barrier between those two was calculated.", "eV": {"r²SCAN+rVV10": 0.9, "HSE06-D3(BJ)": 1.06, "rev-vdW-DF2": 0.89, "RPBE": 1.28}, "agreement": "The slab's 3 methods with dispersion span 0.17 eV, or 19% of r²SCAN+rVV10's value.", "zero_point_term_to_add_eV": {"r²SCAN+rVV10": -0.05}}, {"quantity": "saddle's energy from the gas, for a later part of the step", "definition": "The energy of saddle 1 less that of the reactants apart. It's negative where the saddle lies below the gas's level.", "eV": {"r²SCAN+rVV10": -0.07, "HSE06-D3(BJ)": 0.11, "rev-vdW-DF2": -0.02, "RPBE": 0.92}, "agreement": "The slab's 3 methods with dispersion disagree on the sign, and span 0.18 eV. RPBE, without dispersion, has the opposite sign to r²SCAN+rVV10."}, {"quantity": "reverse barrier, for a part of the step", "definition": "The energy of saddle 1 less that of the path's end. It's the largest such rise on the way back from the path's end.", "eV": {"r²SCAN+rVV10": 0.88, "HSE06-D3(BJ)": 1.07, "rev-vdW-DF2": 0.89, "RPBE": 1.42}, "agreement": "The slab's 3 methods with dispersion span 0.19 eV, or 22% of r²SCAN+rVV10's value.", "zero_point_term_to_add_eV": {"r²SCAN+rVV10": -0.07}}, {"quantity": "adsorption energy", "definition": "The energy of the adsorbed complex less that of the reactants apart. It's negative where the gas binds, before it reacts. Only places near the reacting sites were searched.", "eV": {"r²SCAN+rVV10": -0.97, "HSE06-D3(BJ)": -0.95, "rev-vdW-DF2": -0.91, "RPBE": -0.37}, "agreement": "The slab's 3 methods with dispersion agree on the sign, and span 0.06 eV, or 6% of r²SCAN+rVV10's value. RPBE, without dispersion, has the same sign as r²SCAN+rVV10."}, {"quantity": "reaction energy", "definition": "The energy of the products apart less that of the reactants apart. It's negative where the step releases energy. The surface after was relaxed from this path's end, and may not be in its lowest form.", "eV": {"r²SCAN+rVV10": -0.06, "HSE06-D3(BJ)": -0.06, "rev-vdW-DF2": -0.02, "RPBE": -0.15}, "agreement": "The slab's 3 methods with dispersion agree on the sign, and span 0.04 eV. RPBE, without dispersion, has the same sign as r²SCAN+rVV10."}, {"quantity": "reaction energy to the lowest product found", "definition": "The same equation's energy, to the lowest product of a separate search over sites and conformers, which a learned potential proposed and DFT relaxed. No path to that product was calculated. This case's series take this value. Its route or site, before it relaxed: at the grafted Si, with the molecule's hydrogen going straight to the NMe₂. In it Si112 is bonded to H113, O104, N124 and N132; N132 is bonded to H135, N133 and Si112.", "eV": {"r²SCAN+rVV10": -0.16, "HSE06-D3(BJ)": -0.15, "rev-vdW-DF2": -0.12, "RPBE": -0.29}, "agreement": "The slab's 3 methods with dispersion agree on the sign, and span 0.04 eV, or 25% of r²SCAN+rVV10's value. RPBE, without dispersion, has the same sign as r²SCAN+rVV10."}, {"quantity": "reaction energy before anything leaves", "definition": "The energy of the path's end less that of the reactants apart.", "eV": {"r²SCAN+rVV10": -0.95, "HSE06-D3(BJ)": -0.96, "rev-vdW-DF2": -0.91, "RPBE": -0.5}, "agreement": "The slab's 3 methods with dispersion agree on the sign, and span 0.05 eV, or 5% of r²SCAN+rVV10's value. RPBE, without dispersion, has the same sign as r²SCAN+rVV10."}, {"quantity": "desorption energy of what leaves", "definition": "The energy of the products apart less that of the path's end. It includes the surface's relaxation afterwards, and no barrier to it was searched for.", "eV": {"r²SCAN+rVV10": 0.89, "HSE06-D3(BJ)": 0.9, "rev-vdW-DF2": 0.89, "RPBE": 0.36}, "agreement": "The slab's 3 methods with dispersion agree on the sign, and span 0.01 eV, or 1% of r²SCAN+rVV10's value. RPBE, without dispersion, has the same sign as r²SCAN+rVV10."}], "notes": ["Where two minima follow each other on the path, the saddle between them wasn't located. They can differ in conformation or in bonding.", "No rate is given, since the barrier or the vibrations that were calculated don't support one.", "HSE06-D3(BJ)'s exact exchange is on VASP's coarser grid (PRECFOCK = Fast). "], "states": {"about": "All of these are r²SCAN+rVV10's, unless a key names another method. An atom's number is its place in the cell, and a bonded neighbour is any atom within about 1.3 times the sum of the covalent radii, which at a saddle can be a mere contact. Energies count from the surface before the step, with any arriving gas far away. An imaginary wavenumber is from DFT's curvature along a direction that the optimiser's model gave, so its size is roughly a lower limit. Stiff vibrations are the harmonic ones above 1300 cm⁻¹, of the atoms around the reacting bonds alone. A slab's gap and edges are those of the whole thin slab at its k-points, surface states and underside included, so they aren't the material's own. Where a molecule has no bound empty level, its LUMO is a state of its box. The dipole is the whole cell's, and is positive where its positive end is on top. Bader's charges are from VASP's smooth valence density, in basins that critic2 found, and in tests lay up to 0.23 e from those of our DFT code (about 6% of Si's, and 10% of H's). ", "in_order": [{"state": "the surface before the step", "is": "a minimum", "lengths_Å": {"H101–N124": 3.73, "O98–H101": 1.03, "Si112–N124": 1.69}, "stiff_vibrations_per_cm": [2228, 2486], "bonded_neighbours_Å": {"O98": "H101 1.03, Si74 1.62", "H101": "O98 1.03", "Si112": "H113 1.48, O104 1.63, N124 1.69, N115 1.76", "N124": "C123 1.45, C125 1.45, Si112 1.69"}, "bader_charges_e": {"O98": -1.51, "H101": 0.65, "Si112": 3.01, "N124": -1.58}, "gap_eV": {"r²SCAN+rVV10": 4.43, "HSE06-D3(BJ)": 5.27}, "band_edges_from_the_vacuum_eV": {"r²SCAN+rVV10": {"highest_filled": -5.45, "lowest_empty": -1.02}, "HSE06-D3(BJ)": {"highest_filled": -6.13, "lowest_empty": -0.86}}, "dipole_e_Å": 0.43}, {"state": "the arriving gas", "is": "a molecule of N₂H₄", "lengths_Å": {"N132–H134": 1.02}, "stiff_vibrations_per_cm": [1319, 1669, 3424, 3526], "bonded_neighbours_Å": {"N132": "H135 1.01, H134 1.02, N133 1.43", "H134": "N132 1.02"}, "bader_charges_e": {"N132": -0.81, "H134": 0.4}, "homo_lumo_gap_eV": {"r²SCAN+rVV10": 5.76, "HSE06-D3(BJ)": 6.31}}, {"state": "the adsorbed complex", "is": "a minimum off the path, the lowest that was found with the gas whole, which may lie at another site", "energy_eV": -0.97, "lengths_Å": {"N132–H134": 1.02, "N133–H102": 1.74, "N132–H103": 1.76}, "stiff_vibrations_per_cm": [1323, 1665, 2215, 2897, 3420, 3497], "bonded_neighbours_Å": {"H102": "O99 1.00", "H103": "O100 1.00", "N132": "H134 1.02, H135 1.02, N133 1.44", "N133": "H137 1.02, H136 1.02, N132 1.44", "H134": "N132 1.02"}, "bader_charges_e": {"H102": 0.66, "H103": 0.66, "N132": -0.85, "N133": -0.88, "H134": 0.43, "sum over the atoms from the gas": 0.11}, "gap_eV": {"r²SCAN+rVV10": 4.73, "HSE06-D3(BJ)": 5.22}, "dipole_e_Å": 0.95}, {"state": "the path's start", "is": "a minimum", "energy_eV": -0.15, "lengths_Å": {"Si112–N132": 2.06, "H134–O98": 1.58, "H101–N124": 1.08, "N132–H134": 1.07, "O98–H101": 1.55, "Si112–N124": 1.89}}, {"state": "saddle 1", "is": "a saddle", "energy_eV": -0.07, "lengths_Å": {"Si112–N132": 1.94, "H134–O98": 1.19, "H101–N124": 1.04, "N132–H134": 1.31, "O98–H101": 1.81, "Si112–N124": 1.93}, "angles_deg": {"H134–N132–Si112": 109, "N124–Si112–N132": 87, "N132–H134–O98": 165, "H101–O98–H134": 73, "O98–H101–N124": 156, "Si112–N124–H101": 108}, "imaginary_wavenumber_per_cm": 459, "stiff_vibrations_per_cm": [1339, 1431, 1444, 1483, 1628, 1978, 3104, 3434], "bonded_neighbours_Å": {"O98": "H134 1.19, Si74 1.60", "H101": "N124 1.04", "Si112": "H113 1.52, O104 1.68, N115 1.74, N124 1.93, N132 1.94", "N124": "H101 1.04, C125 1.48, C123 1.48, Si112 1.93", "N132": "H135 1.02, H134 1.31, N133 1.44, Si112 1.94", "H134": "O98 1.19, N132 1.31"}, "bader_charges_e": {"O98": -1.51, "H101": 0.51, "Si112": 3.0, "N124": -1.37, "N132": -1.06, "H134": 0.59}, "gap_eV": {"r²SCAN+rVV10": 4.17, "HSE06-D3(BJ)": 4.76}, "dipole_e_Å": 0.86}, {"state": "intermediate 1", "is": "a minimum", "energy_eV": -0.7, "lengths_Å": {"Si112–N132": 1.8, "H134–O98": 1.0, "H101–N124": 1.02, "N132–H134": 1.71, "O98–H101": 3.85, "Si112–N124": 1.96}}, {"state": "intermediate 2", "is": "a minimum", "energy_eV": -0.41, "lengths_Å": {"Si112–N132": 1.78, "H134–O98": 1.0, "H101–N124": 1.02, "N132–H134": 1.72, "O98–H101": 3.12, "Si112–N124": 2.27}}, {"state": "saddle 2", "is": "a saddle", "energy_eV": -0.4, "lengths_Å": {"Si112–N132": 1.78, "H134–O98": 0.99, "H101–N124": 1.02, "N132–H134": 1.74, "O98–H101": 3.2, "Si112–N124": 2.47}, "angles_deg": {"H134–N132–Si112": 124, "N124–Si112–N132": 88, "N132–H134–O98": 173, "H101–O98–H134": 63, "O98–H101–N124": 99, "Si112–N124–H101": 109}, "stiff_vibrations_per_cm": [1446, 1452, 2252, 3107, 3394, 3464], "bonded_neighbours_Å": {"O98": "H134 0.99, Si74 1.60", "H101": "N124 1.02", "Si112": "H113 1.47, O104 1.65, N115 1.74, N132 1.78", "N124": "H101 1.02, C125 1.46, C123 1.46", "N132": "H135 1.02, N133 1.45, Si112 1.78", "H134": "O98 0.99"}, "bader_charges_e": {"O98": -1.52, "H101": 0.46, "Si112": 2.99, "N124": -1.19, "N132": -1.17, "H134": 0.68}, "gap_eV": {"r²SCAN+rVV10": 4.29, "HSE06-D3(BJ)": 5.05}, "dipole_e_Å": 0.59}, {"state": "the path's end", "is": "a minimum", "energy_eV": -0.95, "lengths_Å": {"Si112–N132": 1.71, "H134–O98": 1.04, "H101–N124": 1.02, "N132–H134": 3.15, "O98–H101": 3.03, "Si112–N124": 4.79}, "stiff_vibrations_per_cm": [1366, 1454, 1491, 2225, 2380, 3405, 3462], "bonded_neighbours_Å": {"O98": "H134 1.04, Si74 1.61", "H101": "N124 1.02", "Si112": "H113 1.48, O104 1.65, N115 1.70, N132 1.71", "N124": "H101 1.02, C123 1.46, C125 1.46", "N132": "H135 1.02, N133 1.43, Si112 1.71", "H134": "O98 1.04"}, "bader_charges_e": {"O98": -1.51, "H101": 0.43, "Si112": 3.01, "N124": -1.15, "N132": -1.26, "H134": 0.65}, "gap_eV": {"r²SCAN+rVV10": 4.58, "HSE06-D3(BJ)": 5.27}, "dipole_e_Å": 0.7}, {"state": "the surface after the step", "is": "a minimum", "lengths_Å": {"Si112–N132": 1.71, "H134–O98": 0.96, "N132–H134": 3.1}, "stiff_vibrations_per_cm": [1473, 2247, 3499, 3833], "bonded_neighbours_Å": {"O98": "H134 0.96, Si74 1.63", "Si112": "H113 1.48, O104 1.65, N115 1.70, N132 1.71", "N132": "H135 1.01, N133 1.43, Si112 1.71", "H134": "O98 0.96"}, "bader_charges_e": {"O98": -1.46, "Si112": 3.01, "N132": -1.24, "H134": 0.67}, "gap_eV": {"r²SCAN+rVV10": 4.57, "HSE06-D3(BJ)": 5.36}, "band_edges_from_the_vacuum_eV": {"r²SCAN+rVV10": {"highest_filled": -5.52, "lowest_empty": -0.95}, "HSE06-D3(BJ)": {"highest_filled": -6.2, "lowest_empty": -0.84}}, "dipole_e_Å": 0.5}, {"state": "the leaving gas", "is": "a molecule of C₂H₇N", "lengths_Å": {"H101–N124": 1.01}, "stiff_vibrations_per_cm": [1474, 3487], "bonded_neighbours_Å": {"H101": "N124 1.01", "N124": "H101 1.01, C125 1.45, C123 1.45"}, "bader_charges_e": {"H101": 0.39, "N124": -1.14}, "homo_lumo_gap_eV": {"r²SCAN+rVV10": 5.13, "HSE06-D3(BJ)": 5.61}}]}, "structures": {"about": "Positions in Å of the reacting groups and the atoms that hold them, with the vacuum along +z. The slab is periodic in its plane, so two bonded atoms may be printed a cell apart. The minima and saddles are r²SCAN+rVV10's.", "the path's start": "Si74 1.21 10.66 12.52; O98 1.33 11.25 13.98; H101 2.17 10.76 15.18; O104 4.85 11.75 14.27; Si112 4.30 11.80 15.83; H113 4.06 12.70 17.02; N115 5.67 11.05 16.58; C123 3.41 9.19 15.46; N124 2.92 10.51 15.92; C125 2.32 10.38 17.26; H126 3.82 9.29 14.46; H127 2.57 8.49 15.43; H128 4.18 8.81 16.12; H129 3.07 10.02 17.96; H130 1.94 11.34 17.61; H131 1.50 9.66 17.21; N132 2.86 13.05 15.06; N133 1.91 13.58 16.00; H134 2.28 12.46 14.38; H135 3.26 13.83 14.54; H136 2.38 13.64 16.90; H137 1.17 12.88 16.07", "saddle 1": "Si74 1.21 10.65 12.50; O98 1.32 11.22 13.99; H101 2.18 10.65 15.48; O104 4.78 11.72 14.24; Si112 4.25 11.91 15.82; H113 3.99 12.79 17.03; N115 5.70 11.29 16.56; C123 3.54 9.18 15.61; N124 3.00 10.47 16.09; C125 2.57 10.37 17.50; H126 3.79 9.28 14.56; H127 2.79 8.39 15.74; H128 4.44 8.93 16.17; H129 3.45 10.18 18.12; H130 2.10 11.30 17.82; H131 1.86 9.54 17.61; N132 2.78 12.92 15.04; N133 1.87 13.54 15.96; H134 2.04 12.09 14.34; H135 3.12 13.64 14.41; H136 2.38 13.71 16.84; H137 1.13 12.86 16.16", "saddle 2": "Si74 1.17 10.54 12.44; O98 1.00 11.05 13.95; H101 3.65 9.52 14.90; O104 5.03 11.72 14.32; Si112 4.41 12.26 15.75; H113 4.68 11.68 17.07; N115 5.07 13.82 16.13; C123 4.84 9.23 16.51; N124 3.72 9.88 15.84; C125 2.47 9.65 16.57; H126 5.78 9.48 16.00; H127 4.73 8.13 16.52; H128 4.90 9.59 17.54; H129 2.50 10.22 17.50; H130 1.62 9.97 15.97; H131 2.34 8.59 16.83; N132 2.75 12.67 15.28; N133 2.08 13.62 16.15; H134 1.67 11.57 14.46; H135 2.81 13.13 14.37; H136 2.79 14.11 16.70; H137 1.48 13.10 16.78", "the path's end": "Si74 1.23 10.56 12.37; O98 1.30 11.08 13.89; H101 1.66 8.22 14.82; O104 4.96 11.68 14.27; Si112 4.59 12.38 15.72; H113 4.97 11.40 16.75; N115 5.41 13.82 16.12; C123 2.06 9.06 16.63; N124 1.27 8.95 15.41; C125 -0.15 8.66 15.65; H126 3.11 9.19 16.37; H127 1.96 8.18 17.28; H128 1.73 9.94 17.19; H129 -0.59 9.49 16.20; H130 -0.67 8.58 14.69; H131 -0.30 7.73 16.21; N132 2.94 12.77 15.58; N133 2.31 13.88 16.22; H134 1.32 10.28 14.55; H135 2.34 12.37 14.86; H136 3.04 14.52 16.52; H137 1.84 13.57 17.07"}, "notes_on_the_results": {"doubts": ["The path's start lies 0.82 eV above the adsorbed complex. No path up to it was converged, so a higher saddle may lie there. Or a much easier way may start from that complex.", "At the path's start O98–H101 parted already. No saddle was located for that, and one may lie higher.", "Another proposed path, which might be lower, came to nothing in DFT. What stays took another site."]}, "run_times": ["search for the lowest product with the learned potential PET-MAD and D3(BJ), 2 runs (137 to 141 atoms): 884 to 885 s each on 16 vCPUs (AMD EPYC, AMD EPYC 9755).", "first guesses at the step's saddles with the learned potential PET-MAD and D3(BJ), 2 runs (137 to 141 atoms): 391 to 659 s each on 16 vCPUs (AMD EPYC, Intel Xeon).", "relaxations with a learned potential, and not DFT, 3 runs (127 to 137 atoms): 42 to 60 s each on one shared H100.", "checks of the proposed structures with the learned potential PET-MAD and D3(BJ), 3 runs (137 to 141 atoms): 58 to 381 s each on 8 vCPUs (AMD EPYC, AMD EPYC 9755, Intel Xeon).", "search for the step's paths with the learned potential PET-MAD and D3(BJ) (137 atoms): 12,504 s on 16 vCPUs (AMD EPYC).", "searches for saddles and their ends with a learned potential, and not DFT, 3 runs (137 atoms): 29 to 515 s each on one shared H100.", "single points of a molecule or a capped cluster in HSE06-D3(BJ), ωB97M-V, r²SCAN+rVV10, in a triple-zeta basis, in PySCF, 3 runs (6 to 22 atoms): 22 to 115 s each on 8 vCPUs (AMD EPYC).", "CCSD(T) of a molecule or a capped cluster in a triple-zeta basis, with MP2 in a quadruple-zeta one, in PySCF, 2 runs (6 to 10 atoms): 12 to 26 s each on 8 vCPUs (AMD EPYC, Intel Xeon)."]}